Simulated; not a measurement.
{"formula": "C28H24N2O2S", "space_group": "C2", "property": "effective masses", "method": {"name": "r²SCAN+rVV10 without spin–orbit coupling or phonons, as the bare bands' conductivity masses, averaged over each edge's carriers at 300 K", "program": "The DFT code and BoltzTraP2 26.3.1"}, "notes": ["A carrier's mass is the harmonic mean over directions.", "The distance to the next band is the least at one k-point, among the states within 0.1 eV of the edge.", "A density-of-states mass gives the effective density of states at 300 K, and can lie under the conductivity mass where a band isn't parabolic.", "Values are capped at 50 mₑ. A heavier mass is only rough, and the interpolation's noise can make it far too light.", "Coordinates of k are in the reciprocal axes of the conventional cell.", "The remaining notes are on the crystal's structure and ground state.", "In a crystal of molecules, the gap in r²SCAN+rVV10 was typically 35 to 45% narrower than by G₀W₀ in our tests."], "structure": {"cell": {"a": 17.782, "b": 5.278, "c": 13.666, "beta": 122.9}, "sites": [["C", "4c", 0.0387, 0, 0.1729], ["C", "4c", 0.036, 0.1417, 0.9327], ["C", "4c", 0.068, 0.7253, 0.3351], ["C", "4c", 0.0719, 0.7489, 0.4394], ["C", "4c", 0.0776, 0.927, 0.7858], ["C", "4c", 0.1011, 0.1335, 0.7444], ["C", "4c", 0.1135, 0.5296, 0.3205], ["C", "4c", 0.1206, 0.575, 0.5285], ["C", "4c", 0.1413, 0.7464, 0.8561], ["C", "4c", 0.1623, 0.357, 0.4103], ["C", "4c", 0.1659, 0.3782, 0.5142], ["C", "4c", 0.1893, 0.1577, 0.775], ["C", "4c", 0.2288, 0.7694, 0.8846], ["C", "4c", 0.2529, 0.9754, 0.844], ["H", "4c", 0.037, 0.9031, 0.4504], ["H", "4c", 0.0508, 0.2743, 0.6903], ["H", "4c", 0.076, 0.2508, 0.9095], ["H", "4c", 0.0812, 0.004, 0.9986], ["H", "4c", 0.1102, 0.5113, 0.2394], ["H", "4c", 0.1221, 0.589, 0.8888], ["H", "4c", 0.1233, 0.5971, 0.6093], ["H", "4c", 0.1966, 0.203, 0.3978], ["H", "4c", 0.1789, 0.4941, 0.1341], ["H", "4c", 0.2043, 0.2418, 0.5831], ["H", "4c", 0.2096, 0.3198, 0.7461], ["H", "4c", 0.2228, 0.1252, 0.0618], ["O", "4c", 0.1138, 0.9753, 0.1921], ["N", "4c", 0.0123, 0.8958, 0.2418], ["S", "2a", 0, 0.3595, 0]], "relaxed_in": "r²SCAN+rVV10", "starting_structure": "a measured one from the Crystallography Open Database"}, "values": {"electron_mass_mₑ": 3.6, "electron_masses_by_direction_mₑ": {"along b": 1.4, "at 9° from c": 10, "at 9° from the normal to the bc plane": 30}, "electron_density_of_states_mass_mₑ": 7.4, "effective_density_of_conduction_states_at_300_K_per_cm3": 5.1e+20, "conduction_bottom_at": "zone-boundary point k = (1, 0, −0.5)", "distance_to_the_next_conduction_band_eV": 0.0, "hole_mass_mₑ": 23, "hole_masses_by_direction_mₑ": {"along b": 9.8, "at 16° from the normal to the ab plane": 46, "at 16° from a": "over 50"}, "hole_density_of_states_mass_mₑ": 13, "effective_density_of_valence_states_at_300_K_per_cm3": 1.1e+21, "valence_top_at": "zone-boundary point k = (0.5, 0.5, 0)", "distance_to_the_next_valence_band_eV": 0.07}, "ground_state": {"method": "r²SCAN+rVV10", "program": "dft", "energy_above_hull_meV_per_atom": 192, "magnetic_order": "none"}, "notes_on_the_results": {"notes": ["Holes, whose edge lies at the zone-boundary point k = (0.5, 0.5, 0): 9.83 mₑ along b, 46.4 at 16° from the normal to the ab plane and 190 at 16° from a, with a harmonic mean of 23.3. Their density-of-states mass, with all bands and valleys, is 12.7 mₑ. At the edge's own wavevector, the next band lies 0.10 eV lower. Among the states within 0.1 eV of the edge, that vertical distance falls to about 0.07 eV.", "The remaining notes are on the crystal's structure and ground state.", "Its volume ends 8% smaller than in the measured structure from which it began. The calculation leaves out thermal and zero-point expansion."], "on_the_method": {"known_error": "We have no test on crystals of molecules or on bands as narrow as its electrons' and holes', whose masses depend strongly on the functional, and whose real carriers often hop as small polarons."}}, "run_times": {"this_property": ["r²SCAN+rVV10 single point with band energies, 6 runs (57 atoms, 24 k-points): from 12 s (bands at 1 k-point) to 65 s (bands at 253 k-points) on 16 vCPUs, summing to 4.5 min.", "BoltzTraP2, band interpolation and Boltzmann transport (57 atoms, 7 bands, 489 irreducible k-points): 5 s on 4 vCPUs (AMD EPYC).", "Together these used 72 vCPU-minutes."]}}